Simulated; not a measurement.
{"formula": "Ag4SbSe5", "space_group": "I4/m", "property": "electric field gradients and quadrupole couplings", "method": {"name": "r²SCAN", "program": "dft", "known_error": "In our tests on 74 crystals, 83 quadrupole couplings of various elements lay typically 10% from the measured ones, and within 25% four times in five, though small ones can be far off."}, "notes": ["The gradients are for atoms at rest. Vzz is the tensor's principal value of largest size. A coupling is the size of eQVzz/h, for the isotope's tabulated quadrupole moment Q (Stone, IAEA, INDC(NDS)-0833, 2021). A site's number counts its element's sites in the structure's order.", "Spin–orbit coupling is left out, which can move the gradients at and beside Sb. In our tests it moved some heavy elements' by next to nothing, and Bi's in Bi₂Se₃ by over half."], "caution": "Some of these results are doubtful; see the notes after them.", "structure": {"cell": {"a": 8.867, "c": 5.528}, "sites": [["Ag", "8h", 0.2049, 0.3936, 0], ["Sb", "2a", 0, 0, 0], ["Se", "2b", 0, 0, 0.5], ["Se", "8h", 0.0864, 0.7004, 0]], "relaxed_in": "r²SCAN", "starting_structure": "a calculated one from the Alexandria database"}, "values": {"sites": {"Ag": {"Vzz_1e21_V_per_m2": 1.64, "asymmetry": 0.15}, "Sb": {"Vzz_1e21_V_per_m2": 4.94, "asymmetry": 0.0, "Vzz_axis": "along c (towards a neighbouring Se)", "isotope": "121Sb", "quadrupole_coupling_size_MHz": 64.8, "highest_NQR_line_MHz": 19.5}, "Se1": {"Vzz_1e21_V_per_m2": 16.0, "asymmetry": 0.0}, "Se2": {"Vzz_1e21_V_per_m2": 8.31, "asymmetry": 0.38}}}, "ground_state": {"method": "r²SCAN", "program": "dft", "energy_above_hull_meV_per_atom": 27, "magnetic_order": "none"}, "notes_on_the_results": {"notes": ["By Löwdin's projections, Sb's p orbital along the axis of Vzz holds 0.83 electrons, and the two across it 0.85 each on average. These counts move charge from anions to cations, so they compare only between sites with like neighbours, and to about 0.03 electron. In our tests an imbalance of under 0.2 electron followed the gradient poorly.", "At Ag, Se1 and Se2, a coarser mesh of k-points may change the gradient by up to a quarter, or by 0.04 × 10²¹ V/m² where it is small."]}, "run_times": {"this_property": ["r²SCAN single point with electric field gradients, 2 runs (10 atoms): 10 s (864 k-points) and 22 s (2,048 k-points) on 16 vCPUs (AMD EPYC).", "r²SCAN single point (10 atoms, 384 k-points): 33 s on 4 vCPUs (AMD EPYC).", "Together these used 11 vCPU-minutes."]}}